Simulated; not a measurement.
{"formula": "HgMo6S8", "space_group": "R-3", "property": "Bader charges", "method": {"name": "r²SCAN, with Bader's analysis of the density", "program": "our DFT code", "known_error": "In our tests on over 100 crystals, our DFT code's and VASP's mean charges of an element differed by 0.01 e in the median, and by about 0.3 e at most, in perchlorates, where our DFT code's match a calculation with all the electrons."}, "notes": ["Sites are numbered by element in the order of the structure's list, and are given only where an element's atoms differ by 0.05 e or more.", "A Bader charge is not an oxidation state: in a salt it's usually smaller, and in an alloy it also counts how the atoms share the space.", "Our own script averages the atoms' charges, and gives any maximum of the density on a bond between two like atoms of a non-metal or metalloid to those atoms.", "Electrons between the atoms, as in an electride, count as an atom's unless the density has a maximum there.", "The values leave out spin–orbit coupling."], "values": {"mean_charges_e": {"Hg": 0.61, "Mo": 1.04, "S": -0.86}, "charges_of_unlike_sites_e": {"S1": -0.76, "S2": -0.89}, "mean_basin_volumes_Å3": {"Hg": 23.4, "Mo": 13.2, "S": 22.2}}, "structure": {"cell": {"a": 9.528, "c": 10.709}, "sites": [["Hg", "3a", 0, 0, 0], ["Mo", "18f", 0.013, 0.171, 0.395], ["S", "6c", 0, 0, 0.2246], ["S", "18f", 0.0228, 0.3856, 0.2551]], "relaxed_in": "r²SCAN", "starting_structure": "a calculated one from the Materials Cloud three-dimensional crystals database, as copied in the data set Massive Atomic Diversity"}, "ground_state": {"method": "r²SCAN", "program": "our DFT code", "energy_above_hull_meV_per_atom": 37, "magnetic_order": "none"}, "run_times": {"this_property": ["Our DFT code, r²SCAN single point with Bader charges (15 atoms, 324 k-points): 13 s on 16 vCPUs (AMD EPYC)."]}}